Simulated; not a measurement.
{"formula": "Cu2CoSn3S8", "space_group": "R-3m", "property": "electric field gradients and quadrupole couplings", "method": {"name": "r²SCAN", "program": "dft", "known_error": "In our tests on 74 crystals, none a known magnet or with a U, 83 quadrupole couplings lay typically 10% from the measured ones, but small ones can be far off, and in four salts with nearly degenerate d orbitals Fe's Mössbauer splittings were mostly 1.6 to 3 times too large."}, "notes": ["The gradients are for atoms at rest. Vzz is the tensor's principal value of largest size. A coupling is the size of eQVzz/h, for the isotope's tabulated quadrupole moment Q (Stone, IAEA, INDC(NDS)-0833, 2021). A site's number counts its element's sites in the structure's order.", "Spin–orbit coupling is left out, which can move the gradients at and beside Sn. In our tests it moved some heavy elements' by next to nothing, and Bi's in Bi₂Se₃ by over half.", "The gradients are those of the magnetic state, whose order, uneven filling of the orbitals or slight distortion can give a site a gradient or an asymmetry that the structure's symmetry forbids. Where it makes a site's atoms differ, the largest is given. An NQR line leaves out the hyperfine field of that order, which would split it.", "The remaining notes are on the crystal's structure and ground state.", "Without a U, r²SCAN can turn an insulating sulfide or selenide with moments into a metal, as r²SCAN did GaV₄S₈ in our tests, though most such metals had no gap in HSE06 either.", "r²SCAN can give a metal moments that are too large, or that the real one lacks, and can choose the wrong order."], "caution": "Some of these results are doubtful; see the notes after them.", "values": {"sites": {"Cu": {"Vzz_1e21_V_per_m2": 0.65, "asymmetry": 0.0, "Vzz_axis": "along c (towards a neighbouring S)", "isotope": "63Cu", "quadrupole_coupling_size_MHz": 3.46, "highest_NQR_line_MHz": 1.73}, "Co": {"Vzz_1e21_V_per_m2": -0.67, "asymmetry": 0.0, "isotope": "59Co", "quadrupole_coupling_size_MHz": 6.81, "highest_NQR_line_MHz": 1.46}, "Sn": {"Vzz_1e21_V_per_m2": -3.78, "asymmetry": 1.0}, "S1": {"Vzz_1e21_V_per_m2": 0.09, "asymmetry": 0.0, "isotope": "33S", "quadrupole_coupling_size_MHz": 0.159, "highest_NQR_line_MHz": 0.079}, "S2": {"Vzz_1e21_V_per_m2": -3.14, "asymmetry": 0.42, "isotope": "33S", "quadrupole_coupling_size_MHz": 5.27, "highest_NQR_line_MHz": 2.71}}}, "structure": {"cell": {"a": 7.297, "c": 17.676}, "sites": [["Cu", "6c", 0, 0, 0.3844], ["Co", "3a", 0, 0, 0], ["Sn", "9d", 0.5, 0, 0.5], ["S", "6c", 0, 0, 0.2519], ["S", "18h", 0.1548, 0.8452, 0.0791]], "relaxed_in": "r²SCAN", "starting_structure": "a calculated one from the Materials Project"}, "ground_state": {"method": "r²SCAN", "program": "dft", "energy_above_hull_meV_per_atom": 2, "magnetic_order": "ferromagnetic"}, "notes_on_the_results": {"notes": ["By Löwdin's projections, Cu's d orbitals hold 9.76 electrons, and dxy + dx²−y² − (dxz + dyz)/2 − dz² is −0.03, with z along the axis of Vzz. These counts move charge from anions to cations, so they compare only between sites with like neighbours, and to about 0.03 electron. A positive imbalance makes Vzz more positive, but uneven p orbitals, which aren't counted, often outweigh it.", "At Co, Sn, S1 and S2, a coarser mesh of k-points may change the gradient by up to a quarter, or by 0.04 × 10²¹ V/m² where it is small.", "Where the asymmetry is near 1, Vzz's sign and axis say little.", "The remaining notes are on the crystal's structure and ground state.", "The Co ions lie on a symmetry axis and, by a rough count from the net moment, may have their d level partly filled. Uniform strains that split it led to no clearly lower state, but no run started from a Jahn–Teller distortion that alternates from ion to ion. So r²SCAN could have missed a gap that needs such a distortion, or an order of the orbitals or charges."]}, "run_times": {"this_property": ["r²SCAN single point with electric field gradients, 2 runs (14 atoms, spin-polarised): 32 s (7×7×7 k-mesh) and 49 s (9×9×9 k-mesh) on 16 vCPUs (AMD EPYC).", "r²SCAN single point (14 atoms, 400 k-points, spin-polarised): 40 s on 16 vCPUs (AMD EPYC).", "Together these used 32 vCPU-minutes."]}}